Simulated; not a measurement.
{"formula": "Ca2LaSc", "space_group": "P4mm", "property": "a calculation that gave no result", "of": {"calculation": "the spins' linear response", "settings": {"transition": "Curie", "functional": "r2SCAN"}}, "method": {"name": "the spins' linear response, for the crystal as relaxed in r²SCAN", "program": "dft"}, "caution": "The crystal's structure or ground state is in some doubt; see the notes after the results.", "structure": {"cell": {"a": 3.849, "c": 9.931}, "sites": [["Ca", "1a", 0, 0, 0], ["Ca", "1b", 0.5, 0.5, 0.287], ["La", "1a", 0, 0, 0.5716], ["Sc", "1b", 0.5, 0.5, 0.7745]], "relaxed_in": "r²SCAN", "starting_structure": "a calculated one from the Alexandria database"}, "ground_state": {"method": "r²SCAN", "program": "dft", "energy_above_hull_meV_per_atom": 94, "magnetic_order": "ferromagnetic", "kind_of_order_is_decided_in_this_method": false}, "notes_on_the_results": {"notes": ["The calculation in r²SCAN gave no ordering temperature. The response couldn't be completed, as happens where a moment dies on the finer mesh or the state is unstable, so there are no values.", "The remaining notes are on the crystal's structure and ground state.", "The magnetic order is undecided, since the lowest states are too close to rank with confidence. DFT often gives a metal weak moments that the real one lacks, so this one's may not be real."]}, "run_times": {"this_calculation": ["r²SCAN single point (4 atoms, 100 k-points, spin-polarised, light settings): 17 s on 4 vCPUs (Intel Xeon).", "r²SCAN single point with exchange couplings, stopped by an error (4 atoms, 845 k-points, spin-polarised): 2.0 min on 16 vCPUs (AMD EPYC).", "Together these used 33 vCPU-minutes."]}}